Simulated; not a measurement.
{"formula": "BaTi2P2O", "space_group": "P4/mmm", "property": "Bader charges", "method": {"name": "r²SCAN, with Bader's analysis of the density", "program": "our DFT code", "known_error": "In our tests on over 100 crystals, our DFT code's and VASP's mean charges of an element differed by 0.01 e in the median, and by about 0.3 e at most, in perchlorates, where our DFT code's match a calculation with all the electrons."}, "notes": ["A Bader charge is not an oxidation state: in a salt it's usually smaller, and in an alloy it also counts how the atoms share the space.", "Our own script averages the atoms' charges, and gives any maximum of the density on a bond between two like atoms of a non-metal or metalloid to those atoms.", "Electrons between the atoms, as in an electride, count as an atom's unless the density has a maximum there."], "caution": "The crystal's structure or ground state is in some doubt; see the notes after the results.", "values": {"mean_charges_e": {"Ba": 1.4, "Ti": 1.61, "P": -1.62, "O": -1.38}, "mean_basin_volumes_Å3": {"Ba": 26.4, "Ti": 9.5, "P": 28.5, "O": 11.9}}, "structure": {"cell": {"a": 4.003, "c": 7.136}, "sites": [["Ba", "1a", 0, 0, 0], ["Ti", "2e", 0, 0.5, 0.5], ["P", "2h", 0.5, 0.5, 0.2645], ["O", "1b", 0, 0, 0.5]], "relaxed_in": "r²SCAN", "starting_structure": "a calculated one from the Alexandria database"}, "ground_state": {"method": "r²SCAN", "program": "our DFT code", "energy_above_hull_meV_per_atom": 46, "magnetic_order": "antiferromagnetic"}, "notes_on_the_results": {"notes": ["The remaining notes are on the crystal's structure and ground state.", "DFT often gives a metal weak moments that the real one lacks, so this one's may not be real.", "In its magnetic order, a distortion shifts atoms by up to 0.02 Å, which is averaged out in the structure that is given."]}, "run_times": {"this_property": ["Our DFT code, r²SCAN single point with Bader charges (24 atoms, 200 k-points, spin-polarised): 43 s on 16 vCPUs (Intel Xeon)."]}}